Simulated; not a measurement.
{"formula": "Co4Pt", "space_group": "Imma", "property": "relaxed structure and formation energy", "method": {"name": "r²SCAN", "program": "dft", "known_error": "On magnetic metals in our tests, it missed measured formation enthalpies by 0.08 eV per atom and volumes by 2% on average. Its competing phases and elements may have used any of our builds. Put on one zero, their energies agreed within 0.13 meV per atom in nine of ten, but about one magnetic run in fifty ended in another state."}, "notes": ["A learned potential took the relaxation's first steps, and DFT finished it. No distortion of lower symmetry was looked for, except any that an order of spins or orbitals brings, so the crystal may be unstable against one.", "The values with spin–orbit coupling rest on a further run, with no atom moved and the spins started along c. All the others leave it out.", "The hull is built from a list of measured and predicted phases of these elements, in the same method. Most of those were relaxed by a learned potential and then loosely by DFT, which in a few left the potential's cell as it was.", "In our tests the cohesive energies of 22 transition metals missed by 0.4 eV per atom on average, and a compound carries its elements' errors in proportion.", "The states at the Fermi level are averaged over about 0.1 eV.", "A label such as Co1 counts that element's sites, in the structure's order.", "The formation energy is relative to ferromagnetic fcc Co (lower in r²SCAN than its usual form) and fcc Pt.", "r²SCAN puts the magnetic metals Cr, Fe and Co too low in energy beside many of their compounds, so one that has been made can seem unstable, most of all where that element is among its competing phases. In our tests, the formation energies of CoSb, Co₂P, Zr₂Co, HfCo₂, FeGe, FeSi and Cr₃Si lay about 0.1 to 0.2 eV per atom above measured ones, but those of Pt's alloys with Cr or Fe (CrPt₃, FePt, FePt₃ and Fe₃Pt) lay about as far below.", "r²SCAN can give a metal moments that are too large, or that the real one lacks, and can choose the wrong order."], "caution": "Some of these results are doubtful; see the notes after them.", "structure": {"cell": {"a": 3.917, "b": 5.07, "c": 11.961}, "sites": [["Co", "4a", 0, 0, 0], ["Co", "4e", 0, 0.25, 0.3895], ["Co", "8h", 0, 0.0155, 0.2003], ["Pt", "4e", 0, 0.25, 0.6067]], "relaxed_in": "r²SCAN", "before_relaxation": {"source": "a calculated one from the Alexandria database", "space_group": "Imma", "cell": {"a": 3.938, "b": 5.112, "c": 12.017}, "sites": [["Co", "4a", 0, 0, 0], ["Co", "4e", 0, 0.25, 0.3891], ["Co", "8h", 0, 0.013, 0.2003], ["Pt", "4e", 0, 0.25, 0.6066]]}}, "values": {"formation_energy_eV_per_atom": -0.043, "energy_above_hull_meV_per_atom": 50, "cohesive_energy_eV_per_atom": 4.96, "band_gap_eV": 0.0, "states_at_fermi_level_per_eV_per_atom": 0.63, "unenhanced_sommerfeld_coefficient_mJ_per_K2_per_mol_of_atoms": 1.49, "density_g_per_cm3": 12.05, "volume_Å3_per_atom": 11.88, "magnetic_order": "ferromagnetic", "kind_of_order_is_decided_in_this_method": true, "net_moment_μB_per_formula_unit": 8.01, "formation_energy_with_spin_orbit_eV_per_atom": -0.039, "band_gap_with_spin_orbit_eV": 0.0, "states_at_fermi_level_with_spin_orbit_per_eV_per_atom": 0.65, "dimensions_of_bonding": 3, "is_polar": false, "nearest_neighbours_Å": {"Co–Co": 2.29, "Co–Pt": 2.54}, "neighbours": {"Co1": "8 Co (2 at 2.40, 2 at 2.54 and 4 at 2.68 Å) and 4 Pt at 2.66 Å [cuboctahedron]", "Co2": "10 Co (4 at 2.53, 2 at 2.56 and 4 at 2.68 Å) and 3 Pt (2 at 2.54 and 1 at 2.60 Å)", "Co3": "8 Co at 2.29 to 2.69 Å and 3 Pt (2 at 2.63 and 1 at 2.67 Å)", "Pt": "13 Co at 2.54 to 2.67 Å"}, "shortest_distances_of_other_pairs_Å": {"Pt–Pt": 3.6}, "lowest_mixture_of_other_formulas": [{"formula": "Co3Pt", "space_group": "P6_3/mmc", "share_of_atoms": 0.8, "formation_energy_eV_per_atom": -0.117, "structure_is_from": "the Materials Project"}, {"formula": "Co", "share_of_atoms": 0.2}], "energy_above_that_mixture_meV_per_atom": 50}, "notes_on_the_results": {"notes": ["In a separate calculation of its elastic constants at 0 K, a strain lowered the structure's energy, so it came out mechanically unstable. These values are for it undistorted.", "Another structure of this formula, one from Alexandria in space group I4/m, lies 7 meV per atom above the crystal."]}, "run_times": {"relaxation_and_ground_state": ["The learned potential PET-OMat, first guess at the structure, which DFT may not use (10 atoms): 10 s on 4 vCPUs (AMD EPYC).", "r²SCAN single point, 7 runs (10 atoms): from 9 s (72 k-points, spin-polarised) to 31 s (432 k-points, spin-polarised, light settings) on 4 vCPUs (AMD EPYC), summing to 2.6 min.", "r²SCAN single point, 17 runs (spin-polarised): from 7 s (10 atoms, 480 k-points, light settings) to 56 s (20 atoms, 400 k-points) on 16 vCPUs (AMD EPYC), summing to 7.3 min.", "r²SCAN relaxation, 6 runs (spin-polarised): from 13 s (10 atoms, 320 k-points, 5 steps) to 2.7 min (40 atoms, 96 k-points, 9 steps) on 16 vCPUs (AMD EPYC), summing to 6.9 min.", "r²SCAN single point with band energies (10 atoms, 960 k-points, bands at 326 k-points, spin-polarised): 29 s on 16 vCPUs (AMD EPYC).", "r²SCAN single point with density of states (10 atoms, 243 k-points, 1,944-point k-mesh for the density of states, spin-polarised): 23 s on 16 vCPUs (AMD EPYC).", "r²SCAN+SOC single point with density of states (10 atoms, 243 k-points, 1,944-point k-mesh for the density of states): 70 s on 16 vCPUs (AMD EPYC).", "Together these used 4.5 vCPU-hours."]}}